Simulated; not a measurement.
{"formula": "Pa2GeAs3", "space_group": "P-4m2", "property": "orbital make-up of the electronic states", "method": {"name": "r²SCAN, with Löwdin's projections of the states", "program": "our DFT code", "known_error": "In our tests on 61 crystals, our DFT code and VASP agreed within 0.05 eV on a centre and 1 point on a share nine times in ten, but another choice of orbitals often changes a share by 10 to 60% of itself, and typically moves a centre by 0.1 eV, or by 0.3 for an early metal's d and 0.7 for a metal's p."}, "notes": ["Our DFT code projects the states on free atoms' orbitals, made orthogonal by Löwdin's method, and our own script averages over energy, so counts and shares are approximate.", "A shell's centre is the mean energy of the middle 80% of its filled states, over all its element's atoms, and its marks are the means around their 10% and 90% points. Its count includes its share of the bonds, so a formally empty shell has one too.", "Energies are from the Fermi level, and states are counted down to −12 eV, or −17 for Pa 6d, Ge 4s, Ge 4p, As 4s and As 4p. A shell may have gaps between its marks, so its centre is a mean and needn't be a level. Weight in a distant band can pull a mark far out, and the centre too.", "In reality the 5f states of Pa are much changed by spin–orbit coupling and by correlation, which are left out, so their figures are only a rough guide.", "Densities of states are of both spins, and are converged to about 5%, except beside narrow peaks and in dips. Those at the Fermi level are averaged over about 0.1 eV, so beside a steep edge they take in its tail.", "The rest of the states lies in shells that aren't named, such as most elements' outer s, or in no orbital, as between the atoms. Most metals' empty p shells aren't projected on, so their neighbours' counts and shares take in part of that weight.", "The d shell of Pa is wide enough to take in part of the neighbours' states, so its weight in the filled states and at the Fermi level can be too high.", "The remaining notes are on the crystal's structure and ground state.", "Few compounds of Pa have been made, so a missing competing phase is likelier than usual.", "DFT can miss strong correlation in the 5f bands of protactinium, so the real states at the Fermi level may be quite different."], "values": {"filled_shells": {"Pa 6d": {"electrons_per_atom": 3.0, "centre_eV": null, "lower_mark_eV": null, "upper_mark_eV": -1.4}, "Pa 5f": {"electrons_per_atom": 1.7, "centre_eV": -1.45, "lower_mark_eV": -4.0, "upper_mark_eV": -0.2}, "Ge 4s": {"electrons_per_atom": 1.4, "centre_eV": -7.99, "lower_mark_eV": -10.6, "upper_mark_eV": -3.4}, "Ge 4p": {"electrons_per_atom": 2.4, "centre_eV": -2.75, "lower_mark_eV": null, "upper_mark_eV": -0.6}, "As 4s": {"electrons_per_atom": 1.4, "centre_eV": -10.79, "lower_mark_eV": -11.8, "upper_mark_eV": -8.0}, "As 4p": {"electrons_per_atom": 3.3, "centre_eV": -2.87, "lower_mark_eV": -5.1, "upper_mark_eV": -1.3}}, "states_at_the_fermi_level_per_eV_per_atom": 0.53, "mean_states_per_eV_per_atom_in_ranges_from_the_fermi_level": {"−1.5 to 0 eV": 0.53, "−0.3 to 0 eV": 0.55, "0 to 0.3 eV": 0.68, "0 to 1.5 eV": 2.42}, "shares_at_the_fermi_level_percent": {"Pa 5f": 64, "Pa 6d": 13, "Ge 4p": 11, "As 4p": 9, "As 4s": 1, "Ge 4s": 1, "the rest": 2}, "states_at_the_fermi_level_per_eV_per_atom_of_its_element": {"Pa 6d": 0.21, "Pa 5f": 1.02, "Ge 4s": 0.016, "Ge 4p": 0.35, "As 4s": 0.011, "As 4p": 0.095}}, "structure": {"cell": {"a": 3.99, "c": 8.223}, "sites": [["Pa", "2g", 0, 0.5, 0.2826], ["Ge", "1a", 0, 0, 0], ["As", "1b", 0.5, 0.5, 0], ["As", "2g", 0, 0.5, 0.6396]], "relaxed_in": "r²SCAN", "starting_structure": "a calculated one from the Alexandria database"}, "ground_state": {"method": "r²SCAN", "program": "our DFT code", "energy_above_hull_meV_per_atom": 0, "magnetic_order": "none"}, "notes_on_the_results": {"notes": ["Part of Pa 6d lies far down, among the s bands, which pull its lower mark down to −10.5 eV, and can pull its centre too, which comes out at −3.96 eV, so neither is given as a value.", "Part of Ge 4p lies far down, among the s bands, which pull its lower mark down to −7.8 eV, so that isn't given as a value.", "Within 1.5 eV of the Fermi level the density of states, per eV and atom and averaged over about 0.1 eV, is highest (5.10) at +0.90 eV. It stays above half of that from +0.63 to +1.08 eV. Within 1.5 eV of the Fermi level it is lowest (0.22) at −0.50 eV."]}, "run_times": {"this_property": ["Our DFT code, r²SCAN single point with density of states (6 atoms, 405 k-points, 2,312-point k-mesh for the density of states): 33 s on 4 vCPUs (AMD EPYC)."]}}